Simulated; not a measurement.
{"formula": "Y6C2NSe3", "space_group": "C2/m", "property": "relaxed structure and formation energy", "method": {"name": "r²SCAN", "program": "dft", "known_error": "On compounds other than oxides and halides in our tests, it missed measured formation enthalpies by 0.06 eV per atom and volumes by 1.6% on average. Its competing phases and elements may have used one too. Put on one zero, their energies agreed within 0.13 meV per atom in nine of ten, but about one magnetic run in fifty ended in another state."}, "notes": ["A learned potential took the relaxation's first steps, and DFT finished it. No distortion of lower symmetry was looked for, except any that an order of spins or orbitals brings, so the crystal may be unstable against one.", "The hull is built from a list of measured and predicted phases of these elements, in the same method. Most of those were relaxed by a learned potential and then loosely by DFT, which in a few left the potential's cell as it was.", "In our tests the cohesive energies of 22 transition metals missed by 0.4 eV per atom on average, and a compound carries its elements' errors in proportion.", "The states at the Fermi level are averaged over about 0.1 eV.", "A label such as Y1 counts that element's sites, in the structure's order.", "Our list of phases has no other structure of this formula, so none was compared."], "values": {"formation_energy_eV_per_atom": -1.614, "energy_above_hull_meV_per_atom": 7, "cohesive_energy_eV_per_atom": 5.97, "band_gap_eV": 0.0, "states_at_fermi_level_per_eV_per_atom": 0.19, "unenhanced_sommerfeld_coefficient_mJ_per_K2_per_mol_of_atoms": 0.45, "density_g_per_cm3": 5.68, "volume_Å3_per_atom": 19.71, "magnetic_order": "none", "dimensions_of_bonding": 3, "is_polar": false, "nearest_neighbours_Å": {"Y–C": 2.53, "Y–N": 2.53, "Y–Se": 2.9}, "neighbours": {"Y1": "1 N at 2.53 Å, 2 C at 2.53 Å, 3 Se at 2.90 Å and 3 Y (2 at 3.41 and 1 at 3.42 Å) [YNC₂Se₃ octahedron, angles 80 to 95°]", "Y2": "1 N at 2.53 Å, 2 C at 2.53 Å, 3 Se at 2.90 Å and 3 Y at 3.41 Å [YNC₂Se₃ octahedron, angles 80 to 95°]", "C": "6 Y at 2.53 Å", "N": "6 Y at 2.53 Å", "Se1": "6 Y at 2.90 Å", "Se2": "6 Y at 2.90 Å"}, "lowest_mixture_of_other_formulas": [{"formula": "Y3CSe2", "space_group": "Fddd", "share_of_atoms": 0.5, "formation_energy_eV_per_atom": -1.649, "structure_is_by_analogy": true}, {"formula": "Y2CSe", "space_group": "R-3m", "share_of_atoms": 0.333, "formation_energy_eV_per_atom": -1.41, "structure_is_from": "Alexandria"}, {"formula": "YN", "space_group": "Fm-3m", "share_of_atoms": 0.167, "formation_energy_eV_per_atom": -1.959, "structure_is_from": "the Materials Project"}], "energy_above_that_mixture_meV_per_atom": 7}, "structure": {"cell": {"a": 6.47, "b": 11.207, "c": 6.87, "beta": 108.3}, "sites": [["Y", "4i", 0.2657, 0, 0.797], ["Y", "8j", 0.2342, 0.1666, 0.2026], ["C", "4g", 0, 0.3332, 0], ["N", "2a", 0, 0, 0], ["Se", "2d", 0, 0.5, 0.5], ["Se", "4h", 0, 0.1669, 0.5]], "relaxed_in": "r²SCAN", "before_relaxation": {"source": "a calculated one from the Alexandria database", "space_group": "C2/m", "cell": {"a": 6.485, "b": 11.227, "c": 6.904, "beta": 108.24}, "sites": [["Y", "4i", 0.2659, 0, 0.7972], ["Y", "8j", 0.2341, 0.1666, 0.2023], ["C", "4g", 0, 0.3332, 0], ["N", "2a", 0, 0, 0], ["Se", "2d", 0, 0.5, 0.5], ["Se", "4h", 0, 0.1669, 0.5]]}}, "notes_on_the_results": {"notes": ["Through its 2 C, 1 N and 3 Se, each Y shares edges with 12 Y, and corners with 6 Y (Y–C/N/Se–Y 180°).", "The formation energy is relative to hcp Y (ferromagnetic in r²SCAN, unlike the real metal; the moments lower that metal by about 40 meV per Y atom), graphite, N₂ molecules and trigonal Se.", "No lower state came from starting with parallel spins."]}, "run_times": {"relaxation_and_ground_state": ["The learned potential PET-MAD, first guess at the structure, which DFT may not use (12 atoms): 10 s on 4 vCPUs (AMD EPYC).", "r²SCAN single point, 2 runs (12 atoms): 18 s (36 k-points, spin-polarised) and 18 s (180 k-points, light settings) on 4 vCPUs (AMD EPYC).", "r²SCAN single point, 3 runs (12 atoms): from 9 s (180 k-points, spin-polarised, light settings) to 19 s (448 k-points) on 16 vCPUs (AMD EPYC), summing to 39 s.", "r²SCAN relaxation (12 atoms, 180 k-points, 5 steps): 14 s on 16 vCPUs (AMD EPYC).", "r²SCAN single point with band energies (12 atoms, 192 k-points, bands at 272 k-points): 14 s on 16 vCPUs (AMD EPYC).", "Together these used 21 vCPU-minutes."]}}